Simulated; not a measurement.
{"formula": "YScOSe2", "space_group": "P4/nmm", "property": "orbital make-up of the electronic states", "method": {"name": "r²SCAN, with Löwdin's projections of the states", "program": "our DFT code", "known_error": "In our tests on 61 crystals, our DFT code and VASP agreed within 0.05 eV on a centre and 1 point on a share nine times in ten, but another choice of orbitals often changes a share by 10 to 60% of itself, and typically moves a centre by 0.1 eV, or by 0.3 for an early metal's d and 0.7 for a metal's p."}, "notes": ["Our DFT code projects the states on free atoms' orbitals, made orthogonal by Löwdin's method, and our own script averages over energy, so counts and shares are approximate.", "A shell's centre is the mean energy of the middle 80% of its filled states, over all its element's atoms, and its marks are the means around their 10% and 90% points. Its count includes its share of the bonds, so a formally empty shell has one too.", "What a shell has below the lowest energy that is counted, as in the 2s bands of N, O and F, is left out, so its count can be short.", "Energies are from the valence-band top, and states are counted down to −12 eV. A shell may have gaps between its marks, so its centre is a mean and needn't be a level. Weight in a distant band can pull a mark far out, and the centre too.", "The shares of the highest filled and the lowest empty state are means over any states that are degenerate with them. Those within 0.3 eV can differ, since a flatter band nearby can outweigh that state.", "The rest of the states lies in shells that aren't named, such as most elements' outer s, or in no orbital, as between the atoms. Most metals' empty p shells aren't projected on, so their neighbours' counts and shares take in part of that weight.", "The d shells of Y and Sc are wide enough to take in part of the neighbours' states, so their weight in the filled states can be too high.", "These states are calculated without spin–orbit coupling, which would split Se 4p."], "caution": "The crystal's structure or ground state is in some doubt; see the notes after the results.", "structure": {"origin_choice": 2, "cell": {"a": 3.865, "c": 13.837}, "sites": [["Y", "2c", 0.25, 0.25, 0.0808], ["Sc", "2c", 0.25, 0.25, 0.6204], ["O", "2a", 0.75, 0.25, 0], ["Se", "2c", 0.25, 0.25, 0.4105], ["Se", "2c", 0.25, 0.25, 0.7984]], "relaxed_in": "r²SCAN", "starting_structure": "a calculated one from the Alexandria database"}, "values": {"filled_shells": {"Y 4d": {"electrons_per_atom": 1.3, "centre_eV": -3.0, "lower_mark_eV": -6.5, "upper_mark_eV": -1.2}, "Sc 3d": {"electrons_per_atom": 1.5, "centre_eV": -2.51, "lower_mark_eV": -4.9, "upper_mark_eV": -0.7}, "O 2p": {"electrons_per_atom": 4.9, "centre_eV": -2.7, "lower_mark_eV": -3.9, "upper_mark_eV": -1.3}, "Se 4p": {"electrons_per_atom": 4.8, "centre_eV": -2.27, "lower_mark_eV": -4.3, "upper_mark_eV": -0.6}}, "shares_within_0.3_eV_of_the_valence_band_top_percent": {"Se 4p": 78, "Sc 3d": 11, "O 2p": 6, "Y 4d": 4, "the rest": 1}, "shares_within_0.3_eV_of_the_conduction_band_bottom_percent": {"Sc 3d": 91, "Se 4p": 4, "the rest": 5}, "shares_of_the_highest_filled_state_percent": {"Se 4p": 79, "Sc 3d": 12, "O 2p": 6, "Y 4d": 3, "the rest": 1}, "shares_of_the_lowest_empty_state_percent": {"Sc 3d": 95, "the rest": 5}}, "ground_state": {"method": "r²SCAN", "program": "our DFT code", "energy_above_hull_meV_per_atom": 88, "magnetic_order": "none"}, "notes_on_the_results": {"notes": ["The remaining notes are on the crystal's structure and ground state.", "In r²SCAN, a gap as narrow as this crystal's is often half the real one, or less."]}, "run_times": {"this_property": ["Our DFT code, r²SCAN single point with density of states (10 atoms, 192 k-points, 784-point k-mesh for the density of states): 13 s on 16 vCPUs (AMD EPYC)."]}}